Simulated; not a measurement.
{"formula": "CaBr2", "space_group": "P4_2/mnm", "property": "spin–orbit splittings at the band edges", "method": {"name": "r²SCAN with spin–orbit coupling", "program": "dft", "known_error": "In our tests on 11 semiconductors with no atom heavier than tellurium, r²SCAN's split-off energies were typically 5% under the measured ones (in Carrier and Wei, arXiv:cond-mat/0403409), while its gaps are usually too narrow, and its spin splittings have had only one test against measurement (Sakano et al., arXiv:1205.3005)."}, "notes": ["The bands, and so the gap, were made self-consistent with spin–orbit coupling, with no atom moved.", "The crystal has an inversion, which with time reversal keeps every level twofold, so no band's spins are split.", "The remaining notes are on the crystal's structure and ground state.", "A measured crystal that otherwise matches it is reported with a distortion to a lower symmetry, which the calculated one lacks.", "A real form can lie above another if it is made at high pressure or temperature. DFT can also misrank two forms, as r²SCAN puts rutile above anatase, and hcp Co above bcc.", "The gap of a halide in r²SCAN+rVV10 is typically 25 to 35% too narrow, by our tests."], "caution": "The crystal's structure or ground state is in some doubt; see the notes after the results.", "values": {"r²SCAN_gap_without_the_coupling_eV": 4.99, "r²SCAN_gap_with_the_coupling_eV": 4.97, "valence_top_at": "Γ", "conduction_bottom_at": "Γ", "valence_spin_splitting_meV": 0, "valence_spin_splitting_coefficient_α_eV_Å": 0, "conduction_spin_splitting_meV": 0, "conduction_spin_splitting_coefficient_α_eV_Å": 0}, "structure": {"cell": {"a": 6.761, "c": 4.334}, "sites": [["Ca", "2a", 0, 0, 0], ["Br", "4f", 0.3013, 0.3013, 0]], "relaxed_in": "r²SCAN+rVV10", "starting_structure": "a calculated one from the Materials Project"}, "ground_state": {"method": "r²SCAN+rVV10", "program": "dft", "energy_above_hull_meV_per_atom": 12, "magnetic_order": "none"}, "notes_on_the_results": {"notes": ["Without the coupling, neither edge is a threefold level that lies clear of the other bands, so no split-off energy is given.", "The remaining notes are on the crystal's structure and ground state.", "The crystal lies 12 meV per atom above another structure of this formula, one from Alexandria in space group R-3m.", "Another structure of this formula, a measured one (COD 4031227) in space group Pnnm, lies 6 meV per atom below the crystal."]}, "run_times": {"this_property": ["r²SCAN single point, 2 runs (6 atoms): 5 s (48 k-points) and 8 s (192 k-points) on 4 vCPUs (AMD EPYC).", "r²SCAN single point with band energies, 2 runs (6 atoms, 48 k-points): 6 s (bands at 3 k-points) and 8 s (bands at 54 k-points) on 4 vCPUs (AMD EPYC).", "r²SCAN+SOC single point with band energies (6 atoms, 48 k-points, with a search for the band edges over many further k-points): 6 s on 16 vCPUs (AMD EPYC).", "Together these used 3.4 vCPU-minutes."]}}